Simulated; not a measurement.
{"formula": "BaIr2Al5", "space_group": "Immm", "property": "relaxed structure and formation energy", "method": {"name": "r²SCAN", "program": "dft", "known_error": "On alloys and other crystals with few anions or none in our tests, it missed measured formation enthalpies by 0.05 eV per atom and volumes by 1.5% on average. Its competing phases and elements may have used one too. Put on one zero, their energies agreed within 0.13 meV per atom in nine of ten, but about one magnetic run in fifty ended in another state."}, "notes": ["A learned potential took the relaxation's first steps, and DFT finished it. No distortion of lower symmetry was looked for, except any that an order of spins or orbitals brings, so the crystal may be unstable against one.", "The values with spin–orbit coupling rest on a further run, with no atom moved. All the others leave it out.", "The hull is built from a list of measured and predicted phases of these elements, in the same method. Most of those were relaxed by a learned potential and then loosely by DFT, which in a few left the potential's cell as it was.", "In our tests the cohesive energies of 22 transition metals missed by 0.4 eV per atom on average, and a compound carries its elements' errors in proportion.", "The states at the Fermi level are averaged over about 0.1 eV.", "A label such as Al1 counts that element's sites, in the structure's order.", "The formation energy is relative to bcc Ba, fcc Ir and fcc Al.", "Our list of phases has no other structure of this formula, so none was compared."], "values": {"formation_energy_eV_per_atom": -0.744, "energy_above_hull_meV_per_atom": 0, "cohesive_energy_eV_per_atom": 5.02, "band_gap_eV": 0.0, "states_at_fermi_level_per_eV_per_atom": 0.39, "unenhanced_sommerfeld_coefficient_mJ_per_K2_per_mol_of_atoms": 0.93, "density_g_per_cm3": 6.51, "volume_Å3_per_atom": 20.93, "magnetic_order": "none", "formation_energy_with_spin_orbit_eV_per_atom": -0.738, "band_gap_with_spin_orbit_eV": 0.0, "states_at_fermi_level_with_spin_orbit_per_eV_per_atom": 0.41, "dimensions_of_bonding": 3, "is_polar": false, "nearest_neighbours_Å": {"Ir–Al": 2.34, "Ba–Al": 3.62}, "neighbours": {"Ba": "14 Al (2 at 3.62, 4 at 3.68 and 8 at 3.70 Å), 4 Ir at 3.76 Å and 2 Ba at 4.25 Å", "Ir": "7 Al (1 at 2.34, 2 at 2.51 and 4 at 2.54 Å) and 2 Ba at 3.76 Å", "Al1": "2 Ir at 2.34 Å (180° apart), 8 Al at 3.23 Å and 2 Ba at 3.62 Å", "Al2": "3 Ir (1 at 2.51 and 2 at 2.54 Å), 5 Al (3 at 2.71 and 2 at 3.23 Å) and 3 Ba (1 at 3.68 and 2 at 3.70 Å)"}, "lowest_mixture_of_other_formulas": [{"formula": "BaIrAl3", "space_group": "Imma", "share_of_atoms": 0.625, "formation_energy_eV_per_atom": -0.643, "structure_is_from": "OQMD"}, {"formula": "IrAl2", "space_group": "Cmcm", "share_of_atoms": 0.375, "formation_energy_eV_per_atom": -0.881, "structure_is_by_analogy": true}], "energy_above_that_mixture_meV_per_atom": -12}, "structure": {"cell": {"a": 4.247, "b": 7.249, "c": 10.876}, "sites": [["Ba", "2a", 0, 0, 0], ["Ir", "4j", 0.5, 0, 0.2851], ["Al", "2d", 0.5, 0, 0.5], ["Al", "8l", 0, 0.1871, 0.3147]], "relaxed_in": "r²SCAN", "before_relaxation": {"source": "a calculated one from the Alexandria database", "space_group": "Immm", "cell": {"a": 4.241, "b": 7.286, "c": 10.768}, "sites": [["Ba", "2a", 0, 0, 0], ["Ir", "4j", 0.5, 0, 0.2808], ["Al", "2d", 0.5, 0, 0.5], ["Al", "8l", 0, 0.1888, 0.3223]]}}, "notes_on_the_results": {"notes": ["The relaxed crystal is itself among the listed phases, one from Alexandria.", "No lower state came from starting with parallel or opposed spins."]}, "run_times": {"relaxation_and_ground_state": ["The learned potential PET-MAD, first guess at the structure, which DFT may not use (8 atoms): 11 s on 4 vCPUs (AMD EPYC).", "r²SCAN single point, 6 runs (8 atoms): from 10 s (72 k-points, spin-polarised) to 28 s (288 k-points, spin-polarised, light settings) on 4 vCPUs (AMD EPYC), summing to 98 s.", "r²SCAN single point, 4 runs (16 atoms, 144 k-points, spin-polarised, light settings): 11 to 19 s each on 16 vCPUs (AMD EPYC), summing to 55 s.", "r²SCAN relaxation (8 atoms, 288 k-points, 6 steps): 10 s on 16 vCPUs (AMD EPYC).", "r²SCAN single point with band energies (8 atoms, 288 k-points, bands at 233 k-points): 13 s on 16 vCPUs (AMD EPYC).", "r²SCAN single point with density of states (8 atoms, 135 k-points, 1,080-point k-mesh for the density of states): 8 s on 16 vCPUs (AMD EPYC).", "r²SCAN+SOC single point with density of states (8 atoms, 135 k-points, 1,080-point k-mesh for the density of states): 18 s on 16 vCPUs (AMD EPYC).", "Together these used 35 vCPU-minutes."]}}